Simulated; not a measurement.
{"formula": "YAgO2", "space_group": "R-3m", "property": "electronic permittivity and Born charges", "method": {"name": "HSE06 perturbation theory, with the ions held, on the structure from r²SCAN", "program": "dft", "known_error": "In our tests of HSE06 on 19 crystals without moments, the electronic permittivity was typically 2% from the measured one, and at worst 35% too low."}, "notes": ["The indices and the reflectance, at normal incidence, hold well below the gap and above the vibrations, and the polarisability is by Clausius and Mossotti's relation. A single permittivity is a mean over directions, and the single index and the reflectance follow from the mean electronic permittivity. The principal indices are listed lowest first, and the birefringence is their spread.", "Tensors have x along a and y in the plane of a and b, and a Born tensor is that of the atom at its site's listed position, with a row for each direction of the field.", "The structure's stability wasn't tested in HSE06.", "The remaining notes are on the crystal's structure and ground state.", "r²SCAN puts Cu's and Ag's filled d levels too high, so such a compound's gap is typically 0.8 to 1.5 eV too narrow, and can close."], "values": {"electronic_permittivity": 4.19, "refractive_index": 2.05, "principal_refractive_indices": [2.014, 2.063, 2.063], "birefringence": 0.049, "reflectance_below_the_gap": 0.118, "electronic_polarisability_Å3_per_formula_unit": 8.11, "electronic_permittivity_tensor": [[4.26, 0, 0], [0, 4.26, 0], [0, 0, 4.05]], "born_charges_e": [{"site": "Ag", "mean": 0.77, "tensor": [[0.3, 0, 0], [0, 0.3, 0], [0, 0, 1.71]]}, {"site": "Y", "mean": 3.83, "tensor": [[4.14, 0, 0], [0, 4.14, 0], [0, 0, 3.2]]}, {"site": "O", "mean": -2.3, "tensor": [[-2.22, 0, 0], [0, -2.22, 0], [0, 0, -2.46]]}]}, "structure": {"cell": {"a": 3.504, "c": 18.614}, "sites": [["Ag", "3a", 0, 0, 0], ["Y", "3b", 0, 0, 0.5], ["O", "6c", 0, 0, 0.1106]], "relaxed_in": "r²SCAN", "starting_structure": "a calculated one from the Open Quantum Materials Database"}, "ground_state": {"method": "r²SCAN", "program": "dft", "energy_above_hull_meV_per_atom": 0, "magnetic_order": "none"}, "run_times": {"this_property": ["HSE06 single point (4 atoms, 32 k-points): 7 s on 16 vCPUs (AMD EPYC).", "HSE06 DFPT permittivity and Born charges with their ground state (4 atoms, 32 k-points, further k-points of its own for the field's response): 18 s on 16 vCPUs (AMD EPYC).", "Together these used 6.7 vCPU-minutes."]}}